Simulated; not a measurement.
{"material": "amorphous Sb₁₁Se₈₉", "family": "selector and phase-change alloys", "design": {"base": "Se", "second": "Sb", "second_percent": 11, "third": null, "third_percent": 0, "fourth": null, "fourth_percent": 0}, "nominal_atomic_percent": {"Sb": 11.0, "Se": 89.0}, "method": "One cell of this glass, which learned potentials quenched from the melt and DFT then relaxed. One cell's values scatter about the glass's. The melts were cooled under a load, which was chosen to bring six trial glasses near their measured densities. So fast a quench leaves more disorder than a real glass has, and the composition may really crystallise or unmix. VASP then calculated the cells in r²SCAN+rVV10 at one k-point, without spin. A cell counts as relaxed if no force is over 0.15 eV/Å. A learned potential proposes how the ions follow a strain or a field, and directions in which it slides are pinned. That can leave one cell's modulus a fifth too high. The moduli are Voigt's averages, an upper bound. Neighbours are counted within 0.4 Å of the sum of their covalent radii but not across four-membered rings, and their means are over the atoms. The mean bond length averages each kind of bond's median. The formation energy is from the elements' crystals and molecules, whose runs had their own cutoff and k-meshes, with no correction. The electrons' responses are plain r²SCAN's. The spectrum is of independent electrons on a finer mesh, with the empty bands raised by HSE06's shift. Tauc's line is fitted where α is 100,000 to 400,000 per cm. The index is at 1550 nm, from that spectrum alone. The index leaves out the defects' absorption, below the Tauc gap or under 0.25 eV in r²SCAN. A nearly gapless cell's index can be a fifth from the others'.", "check_against_measurements": {"summary": "Against measurements on chalcogenide films and glasses, this method's mean error, and its root-mean-square error in a change, were: density 3% low and 4% (32 cases, and 1 with no value); Young's modulus 14% low and 20% (32 cases); index 7% high and 11% (18 cases); dielectric constant κ 4% high and 24% (8 cases, and 2 with no value); Tauc gap 22% low and 29% (27 cases). Over amorphous materials of all sorts, they were 1% high and 2% for 50 bond lengths, and 1% high and 13% for 53 coordination numbers. Between like materials the Tauc gap did no better than predicting no change. There were too few cases to judge dielectric constant κ. No formation energy or thermal conductivity was compared.", "properties": {"density": {"bar": "met", "least_change_taken_as_resolved": "10%"}, "Young's modulus": {"bar": "missed, with an error in a change of 20%, against a bar of 13% and 44% for predicting no change", "least_change_taken_as_resolved": "22%"}, "refractive index": {"bar": "missed, with an error in a change of 11%, against a bar of 3.5% and 22% for predicting no change", "least_change_taken_as_resolved": "13%"}, "mean bond length": {"bar": "missed, with an error in a change of 2.7% among films, against a bar of 2% and 22% for predicting no change", "least_change_taken_as_resolved": "4%"}, "mean coordination number": {"bar": "missed, with an error in a change of 13% (15% among films), against a bar of 10% and 69% for predicting no change", "least_change_taken_as_resolved": "17%"}}, "failed": {"Tauc gap, between like materials": "an error in a change of 29%, against a bar of 9% and 24% for predicting no change"}}, "atoms_in_the_cell": {"Sb": 10, "Se": 87}, "density_g_per_cm3": 4.398, "youngs_modulus_gpa": 14.938, "mean_bond_length_angstrom": 2.454, "formation_energy_ev_per_atom": 0.038, "bulk_modulus_gpa": 10.573, "shear_modulus_gpa": 5.907, "failures": [], "structure_from_the_learned_potential": {"cubic_cell_side_angstrom": 14.36, "positions_angstrom": {"Sb": [[3.82, 13.951, 3.752], [11.181, 3.389, 13.129], [1.594, 12.502, 12.138], [3.204, 9.496, 7.935], [0.111, 7.402, 4.042], [6.286, 11.371, 5.772], [2.847, 13.645, 8.104], [8.5, 0.796, 0.167], [12.659, 6.674, 12.573], [0.121, 10.602, 0.779]], "Se": [[10.439, 9.104, 6.578], [12.244, 4.521, 3.239], [14.355, 10.022, 4.13], [14.0, 9.088, 7.499], [11.287, 3.573, 6.605], [5.627, 3.018, 9.704], [12.976, 4.819, 14.333], [1.916, 12.394, 5.988], [2.609, 11.362, 1.103], [8.135, 6.339, 5.586], [11.201, 6.629, 3.288], [6.917, 5.978, 12.767], [4.838, 3.296, 3.729], [11.81, 8.558, 0.167], [5.434, 12.742, 1.565], [12.652, 1.408, 12.201], [1.737, 2.309, 14.256], [11.644, 13.85, 3.132], [1.896, 13.447, 2.016], [1.905, 6.654, 9.286], [6.652, 4.297, 7.99], [6.562, 4.261, 14.27], [7.812, 8.434, 10.602], [7.079, 4.005, 3.465], [5.839, 9.291, 7.451], [12.288, 12.246, 6.466], [11.567, 11.628, 2.081], [9.371, 0.645, 10.531], [6.326, 7.521, 4.605], [13.47, 2.771, 6.978], [1.465, 4.125, 12.815], [9.314, 4.902, 10.295], [3.742, 7.935, 10.03], [3.965, 0.669, 11.17], [3.593, 4.718, 11.996], [11.972, 10.171, 3.813], [4.852, 0.032, 13.341], [6.346, 10.037, 9.829], [0.102, 8.177, 9.599], [3.678, 11.612, 9.465], [7.347, 2.493, 6.662], [7.762, 13.949, 4.151], [8.562, 11.688, 7.108], [5.411, 13.829, 7.591], [5.358, 1.398, 6.12], [2.121, 4.846, 5.544], [4.012, 7.695, 14.121], [0.568, 4.562, 7.389], [13.838, 12.694, 13.595], [0.171, 9.723, 12.676], [6.81, 5.656, 1.878], [0.791, 7.443, 12.611], [1.673, 0.757, 11.635], [10.379, 2.358, 1.045], [10.229, 7.223, 1.22], [10.829, 3.037, 4.366], [1.426, 3.602, 1.938], [9.23, 6.118, 12.371], [3.294, 10.652, 5.235], [5.35, 9.016, 1.288], [3.498, 3.985, 9.746], [5.851, 10.949, 12.562], [8.187, 1.915, 12.109], [0.521, 1.949, 3.292], [9.802, 11.506, 13.367], [7.631, 12.45, 2.258], [6.628, 13.172, 12.46], [9.47, 11.649, 10.989], [5.049, 1.397, 2.294], [11.239, 5.786, 9.363], [9.966, 9.503, 10.375], [12.075, 13.868, 8.242], [2.197, 1.514, 4.868], [13.281, 13.473, 4.728], [2.387, 7.177, 5.303], [7.018, 9.643, 14.193], [0.537, 12.033, 9.747], [10.524, 13.629, 13.934], [2.998, 6.422, 1.389], [8.872, 7.603, 7.416], [11.427, 1.767, 10.237], [0.822, 7.397, 1.498], [12.568, 12.422, 9.98], [13.013, 4.77, 10.515], [9.571, 12.969, 5.325], [12.377, 7.682, 6.543], [7.186, 9.583, 3.875]]}}, "structure_relaxed_by_dft": {"cubic_cell_side_angstrom": 14.509, "positions_angstrom": {"Sb": [[3.487, 14.244, 3.341], [11.425, 3.345, 13.19], [1.543, 12.639, 12.182], [3.573, 9.818, 8.133], [14.265, 7.461, 3.566], [6.712, 11.438, 5.554], [2.888, 13.856, 8.465], [8.643, 0.908, 0.219], [12.776, 6.7, 12.807], [0.101, 10.627, 0.596]], "Se": [[10.777, 8.832, 6.256], [12.241, 4.599, 3.533], [14.505, 10.032, 4.026], [14.157, 9.186, 7.55], [11.308, 3.202, 6.734], [5.74, 2.98, 9.968], [13.163, 4.769, 14.492], [1.713, 12.482, 6.501], [2.588, 11.606, 0.887], [8.156, 6.393, 6.072], [10.722, 6.415, 3.468], [7.058, 5.971, 13.131], [4.78, 3.512, 3.755], [12.293, 8.372, 0.662], [5.367, 12.786, 1.902], [12.815, 1.292, 12.262], [1.746, 2.411, 14.385], [12.066, 13.995, 2.993], [1.693, 13.737, 1.491], [1.959, 6.854, 9.127], [6.706, 4.048, 8.091], [6.737, 4.173, 0.071], [7.915, 8.435, 10.841], [7.108, 4.044, 3.72], [6.179, 9.539, 7.656], [12.248, 12.362, 6.333], [11.726, 11.729, 2.002], [9.448, 0.535, 10.755], [6.82, 7.805, 4.631], [13.532, 2.594, 7.231], [1.472, 4.223, 12.919], [9.341, 4.881, 10.367], [3.712, 8.118, 10.07], [3.924, 0.765, 11.449], [3.582, 4.915, 12.126], [12.157, 10.379, 3.812], [4.85, 0.156, 13.565], [6.651, 10.147, 10.014], [0.045, 8.146, 9.63], [3.834, 11.809, 9.803], [7.239, 2.214, 6.726], [8.251, 0.413, 3.824], [8.53, 12.738, 6.87], [5.318, 13.816, 7.598], [5.211, 1.182, 6.125], [1.701, 4.74, 5.502], [4.332, 7.644, 14.455], [0.385, 4.468, 7.509], [13.886, 12.719, 13.591], [0.139, 9.774, 12.626], [7.1, 5.594, 1.999], [0.751, 7.487, 12.528], [1.595, 0.764, 11.815], [10.661, 2.3, 1.005], [10.377, 7.138, 1.277], [11.072, 2.769, 4.431], [1.504, 3.655, 1.988], [9.331, 5.979, 12.534], [3.354, 12.085, 4.932], [5.329, 9.26, 1.435], [3.63, 4.071, 9.922], [5.864, 11.101, 12.864], [8.326, 1.92, 12.281], [0.442, 1.946, 3.162], [9.785, 11.591, 13.545], [7.413, 12.809, 3.008], [6.592, 13.333, 12.756], [9.722, 11.603, 11.127], [4.847, 1.76, 2.226], [11.294, 5.827, 9.53], [10.181, 9.399, 10.735], [12.138, 13.912, 8.182], [1.967, 1.374, 4.84], [13.557, 13.49, 4.688], [1.848, 7.026, 5.09], [7.056, 9.976, 0.09], [0.545, 12.094, 9.744], [10.546, 13.709, 14.139], [3.11, 6.496, 1.504], [9.129, 7.846, 7.612], [11.493, 1.647, 10.358], [0.918, 7.428, 1.186], [12.715, 12.443, 9.898], [13.028, 4.794, 10.741], [9.83, 13.574, 5.013], [12.781, 7.61, 6.498], [8.16, 9.648, 4.178]]}}, "run_times": ["melt and quench on a learned NEP in LAMMPS, and an anneal on PET-MAD-S 1.6, 6 runs (97 to 104 atoms): 907 to 1,005 s each on 4 vCPUs (AMD EPYC).", "r²SCAN+rVV10 relaxation in VASP, 6 runs (97 to 104 atoms): 806 to 1,634 s each on 16 vCPUs (AMD EPYC, Intel Xeon).", "r²SCAN response to a field in VASP, 2 runs (98 to 104 atoms): 1,649 to 3,476 s each on 16 vCPUs (AMD EPYC).", "r²SCAN+rVV10 force constants in VASP, 2 runs (98 to 104 atoms): 487 to 820 s each on 16 vCPUs (AMD EPYC, Intel Xeon).", "r²SCAN+rVV10 elastic constants in VASP, 6 runs (97 to 104 atoms): 788 to 1,791 s each on 16 vCPUs (AMD EPYC, Intel Xeon).", "HSE06 levels in VASP, 4 runs (97 to 104 atoms): 177 to 263 s each on 16 vCPUs (AMD EPYC, Intel Xeon).", "r²SCAN optical spectrum in VASP, 4 runs (97 to 104 atoms): 465 to 889 s each on 16 vCPUs (AMD EPYC, Intel Xeon).", "r²SCAN response to a field in VASP, with no result, 2 runs: 96 to 132 s each on 16 vCPUs (AMD EPYC)."]}